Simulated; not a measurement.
{"series": "XPS lines: one dangling bond's passivants (at H183, a dangling bond on Si, backed by three C) in a stack of SiO₂ on the polar faces of 4H-SiC, by the passivant", "what_changes": "the passivant. The atom with the hole differs too, as each member says", "about": "These values are gathered from the members' own records, and the series may have further members that aren't given here. A pair of members is compared in the methods that have both. The methods disagree on it if two put it in opposite orders, each by more than any stated margin, and it's otherwise too close to tell if one is within that margin. Signs are counted likewise. A percentage is null where the mean size is within the margin. Agreement between methods doesn't show that they're right.", "quantities": [{"quantity": "the change that the defect makes in an atom's C 1s binding energy, in eV, with the defect in charge 0", "methods_and_checks": ["XPS binding energies by ΔSCF in VASP 6.6.1, with plane waves to 420 eV and PAW potentials, in the screened hybrid HSE06, the meta-GGA r²SCAN and the GGA PBEsol, each self-consistent. A binding energy is the total energy with one core electron taken from one atom, less the ground state's, with the atoms held. The valence electrons relax about the hole. The hole is spherical and has no spin, and the other core electrons are frozen, so there are no multiplets, spin–orbit splittings, satellites or widths. The structures were relaxed beforehand in our DFT code's HSE06. The runs have the one k-point (¼, ¼, ¼). The electron leaves the cell, and the hole's periodic images are removed by this study's own solution of Komsa and Pasquarello's model, with the layers' calculated optical permittivities. That leaves a lone hole at its nearest interface, with the thick layer on each side going on for ever, and with any layer of under 8.5 Å between them as it is. No layer has free carriers. The defect has the lowest form that a search found near its site, from starts that were built by rule or proposed by learned potentials. It's named as it was built, and its bonds show what it became. Only a few of the added and near atoms have a hole. Most near ones were picked for a bond to an added atom or for the largest change of their potential in our DFT code, so they aren't typical. Each charge has the spin that a search for lower electronic states found in our DFT code, and keeps it with the hole. Of the charges that stayed at the defect, those given are up to three that HSE06 has lowest as the Fermi level crosses the gap of 4H-SiC, with the one at its top, and the neutral one of a bare O vacancy. None under −4 was tried, and those over +4 only for some impurities and added protons. The defect's own images are removed by that model too, with static permittivities, and its cell is lined up with the clean stack at the far atoms. Each binding energy is calculated as a difference from the same line in a gas, and put on an absolute scale by the measured C 1s at 290.91 eV in CH₄ (as given in Huang, J. Chem. Theory Comput., 20, 7990, 2024). A shift uses no measured value. The valence edge of 4H-SiC is its bulk's, at the layer's middle in the clean stack, in each functional's own bands, and a crystal's includes spin–orbit coupling. Its distance from this cell's last filled level is our DFT code's, with r²SCAN's for PBEsol. A measurement from the Fermi level is higher by that level's height over the edge. Against measurements, this study's HSE06 values (r²SCAN's at metals) were off on average by 0.32 eV (28.4%) in 55 shifts of atoms at interfaces or defects (with the right sign in 50 of the 51 of 0.3 eV or more), 0.33 eV (12.1%) in 16 shifts between layers (with the right sign in 16 of the 16 of 0.3 eV or more) and 0.42 eV (42% of a typical shift of 1 eV) in 38 lines counted from another element's or from a metal's Fermi level. Our marks are 25% with nine right signs in ten for each of the first two groups, and 0.5 eV for the third. By those, the first misses. Without GeO₂'s values, whose miss led us to change Ge's PAW file, the first group was 0.29 eV (26.6%) off, and the first misses. 49 more measured values have no calculated one. A measured peak's assignment to a bonding is itself often inferred, and some were measured on another shell, as Ga's and Ge's 3d. As a test of the frozen core, HSE06's shifts between gas molecules were set against all-electron ΔSCF in PySCF: C 1s was, on average over 6 shifts, 0.09 eV (2%) off, mostly too large. Each value is one atom's, in one small model, and atoms of one bonding differ by a few tenths of an eV in a glass. The core is frozen but for the hole."], "members": [{"member": "a dangling bond on Si, backed by three C, with B in place of the Si (built at H183 and Si171), 1.2 Å into the 4H-SiC from interface 1: C153, bonded to the added B, with bonds to three Si and one B", "HSE06": 0.33, "r²SCAN": 0.32, "PBEsol": 0.29}, {"member": "a dangling bond on Si, backed by three C, with B in place of the Si (built at H183 and Si171), 1.2 Å into the 4H-SiC from interface 1: C156, bonded to the added B, with bonds to three Si and one B", "HSE06": 0.24, "r²SCAN": 0.23, "PBEsol": 0.21}, {"member": "a dangling bond on Si, backed by three C, with N in place of the Si (built at H183 and Si171), 1.1 Å into the 4H-SiC from interface 1: C153, bonded to the added N, with bonds to three Si and one N", "HSE06": 1.42, "r²SCAN": 1.39, "PBEsol": 1.35}, {"member": "a dangling bond on Si, backed by three C, with N in place of the Si (built at H183 and Si171), 1.1 Å into the 4H-SiC from interface 1: C156, bonded to the added N, with bonds to three Si and one N", "HSE06": 1.34, "r²SCAN": 1.32, "PBEsol": 1.28}, {"member": "a dangling bond on Si, backed by three C, with P in place of the Si (built at H183 and Si171), 0.6 Å into the 4H-SiC from interface 1: C153, bonded to the added P, with bonds to three Si and one P", "HSE06": 0.42, "r²SCAN": 0.41, "PBEsol": 0.39}, {"member": "a dangling bond on Si, backed by three C, with P in place of the Si (built at H183 and Si171), 0.6 Å into the 4H-SiC from interface 1: C156, bonded to the added P, with bonds to three Si and one P", "HSE06": 0.37, "r²SCAN": 0.36, "PBEsol": 0.35}, {"member": "a dangling bond on Si, backed by three C, with Sb in place of the Si (built at H183 and Si171), 0.3 Å into the 4H-SiC from interface 1: C153, bonded to the added Sb, with bonds to three Si and one Sb", "HSE06": -0.14, "r²SCAN": -0.15, "PBEsol": -0.12}, {"member": "a dangling bond on Si, backed by three C, with Sb in place of the Si (built at H183 and Si171), 0.3 Å into the 4H-SiC from interface 1: C156, bonded to the added Sb, with bonds to three Si and one Sb", "HSE06": -0.12, "r²SCAN": -0.13, "PBEsol": -0.11}], "agreement": {"margin": 0.1, "all methods": {"on_each_member's_sign": {"agree": 8, "disagree": 0}, "on_each_pair's_order": {"agree": 22, "disagree": 0, "too_close_to_tell": 6}}, "r²SCAN against HSE06": {"on_each_member's_sign": {"agree": 8, "disagree": 0}, "on_each_pair's_order": {"agree": 22, "disagree": 0, "too_close_to_tell": 6}, "mean_difference": -0.0138, "mean_absolute_difference_as_percent_of_the_mean_size": 2.5, "mean_absolute_difference_in_changes_between_members_as_percent_of_their_mean_size": 1.0}, "PBEsol against HSE06": {"on_each_member's_sign": {"agree": 8, "disagree": 0}, "on_each_pair's_order": {"agree": 22, "disagree": 0, "too_close_to_tell": 6}, "mean_difference": -0.0275, "mean_absolute_difference_as_percent_of_the_mean_size": 6.4, "mean_absolute_difference_in_changes_between_members_as_percent_of_their_mean_size": 5.5}}}, {"quantity": "the change that the defect makes in an atom's O 1s binding energy, in eV, with the defect in charge 0", "methods_and_checks": ["XPS binding energies by ΔSCF in VASP 6.6.1, with plane waves to 420 eV and PAW potentials, in the screened hybrid HSE06, the meta-GGA r²SCAN and the GGA PBEsol, each self-consistent. A binding energy is the total energy with one core electron taken from one atom, less the ground state's, with the atoms held. The valence electrons relax about the hole. The hole is spherical and has no spin, and the other core electrons are frozen, so there are no multiplets, spin–orbit splittings, satellites or widths. The structures were relaxed beforehand in our DFT code's HSE06. The runs have the one k-point (¼, ¼, ¼). The electron leaves the cell, and the hole's periodic images are removed by this study's own solution of Komsa and Pasquarello's model, with the layers' calculated optical permittivities. That leaves a lone hole at its nearest interface, with the thick layer on each side going on for ever, and with any layer of under 8.5 Å between them as it is. No layer has free carriers. The defect has the lowest form that a search found near its site, from starts that were built by rule or proposed by learned potentials. It's named as it was built, and its bonds show what it became. Only a few of the added and near atoms have a hole. Most near ones were picked for a bond to an added atom or for the largest change of their potential in our DFT code, so they aren't typical. Each charge has the spin that a search for lower electronic states found in our DFT code, and keeps it with the hole. Of the charges that stayed at the defect, those given are up to three that HSE06 has lowest as the Fermi level crosses the gap of 4H-SiC, with the one at its top, and the neutral one of a bare O vacancy. None under −4 was tried, and those over +4 only for some impurities and added protons. The defect's own images are removed by that model too, with static permittivities, and its cell is lined up with the clean stack at the far atoms. Each binding energy is calculated as a difference from the same line in a gas, and put on an absolute scale by the measured O 1s at 539.9 eV in H₂O (as given in Huang, J. Chem. Theory Comput., 20, 7990, 2024). A shift uses no measured value. The valence edge of 4H-SiC is its bulk's, at the layer's middle in the clean stack, in each functional's own bands, and a crystal's includes spin–orbit coupling. Its distance from this cell's last filled level is our DFT code's, with r²SCAN's for PBEsol. A measurement from the Fermi level is higher by that level's height over the edge. Against measurements, this study's HSE06 values (r²SCAN's at metals) were off on average by 0.32 eV (28.4%) in 55 shifts of atoms at interfaces or defects (with the right sign in 50 of the 51 of 0.3 eV or more), 0.33 eV (12.1%) in 16 shifts between layers (with the right sign in 16 of the 16 of 0.3 eV or more) and 0.42 eV (42% of a typical shift of 1 eV) in 38 lines counted from another element's or from a metal's Fermi level. Our marks are 25% with nine right signs in ten for each of the first two groups, and 0.5 eV for the third. By those, the first misses. Without GeO₂'s values, whose miss led us to change Ge's PAW file, the first group was 0.29 eV (26.6%) off, and the first misses. 49 more measured values have no calculated one. A measured peak's assignment to a bonding is itself often inferred, and some were measured on another shell, as Ga's and Ge's 3d. Of the shifts in the first two groups, O's 12 were 0.50 eV (32.1%) off. As a test of the frozen core, HSE06's shifts between gas molecules were set against all-electron ΔSCF in PySCF: O 1s was, on average over 15 shifts, 0.02 eV (1%) off. Each value is one atom's, in one small model, and atoms of one bonding differ by a few tenths of an eV in a glass. The core is frozen but for the hole."], "members": [{"member": "a dangling bond on Si, backed by three C, with F (built at H183), 0.1 Å into the 4H-SiC from interface 1: O264, 2.9 Å from the defect's centre, with bonds to two Si", "HSE06": -0.18, "r²SCAN": -0.17, "PBEsol": -0.17}, {"member": "a dangling bond on Si, backed by three C, with SH (built at H183), 0.8 Å into the amorphous SiO₂ from interface 1: O264, 2.8 Å from the defect's centre, with bonds to two Si", "HSE06": -0.78, "r²SCAN": -0.78, "PBEsol": -0.76}], "agreement": {"margin": 0.1, "all methods": {"on_each_member's_sign": {"agree": 2, "disagree": 0}, "on_each_pair's_order": {"agree": 1, "disagree": 0}}, "r²SCAN against HSE06": {"on_each_member's_sign": {"agree": 2, "disagree": 0}, "on_each_pair's_order": {"agree": 1, "disagree": 0}, "mean_difference": 0.005, "mean_absolute_difference_as_percent_of_the_mean_size": 1.0, "mean_absolute_difference_in_changes_between_members_as_percent_of_their_mean_size": 1.7}, "PBEsol against HSE06": {"on_each_member's_sign": {"agree": 2, "disagree": 0}, "on_each_pair's_order": {"agree": 1, "disagree": 0}, "mean_difference": 0.015, "mean_absolute_difference_as_percent_of_the_mean_size": 3.1, "mean_absolute_difference_in_changes_between_members_as_percent_of_their_mean_size": 1.7}}}, {"quantity": "the change that the defect makes in an atom's Si 2p binding energy, in eV, with the defect in charge 0", "methods_and_checks": ["XPS binding energies by ΔSCF in VASP 6.6.1, with plane waves to 420 eV and PAW potentials, in the screened hybrid HSE06, the meta-GGA r²SCAN and the GGA PBEsol, each self-consistent. A binding energy is the total energy with one core electron taken from one atom, less the ground state's, with the atoms held. The valence electrons relax about the hole. The hole is spherical and has no spin, and the other core electrons are frozen, so there are no multiplets, spin–orbit splittings, satellites or widths. The structures were relaxed beforehand in our DFT code's HSE06. The runs have the one k-point (¼, ¼, ¼). The electron leaves the cell, and the hole's periodic images are removed by this study's own solution of Komsa and Pasquarello's model, with the layers' calculated optical permittivities. That leaves a lone hole at its nearest interface, with the thick layer on each side going on for ever, and with any layer of under 8.5 Å between them as it is. No layer has free carriers. The defect has the lowest form that a search found near its site, from starts that were built by rule or proposed by learned potentials. It's named as it was built, and its bonds show what it became. Only a few of the added and near atoms have a hole. Most near ones were picked for a bond to an added atom or for the largest change of their potential in our DFT code, so they aren't typical. Each charge has the spin that a search for lower electronic states found in our DFT code, and keeps it with the hole. Of the charges that stayed at the defect, those given are up to three that HSE06 has lowest as the Fermi level crosses the gap of 4H-SiC, with the one at its top, and the neutral one of a bare O vacancy. None under −4 was tried, and those over +4 only for some impurities and added protons. The defect's own images are removed by that model too, with static permittivities, and its cell is lined up with the clean stack at the far atoms. Each binding energy is calculated as a difference from the same line in a gas, and put on an absolute scale by the measured Si 2p at 107.3 eV in SiH₄ (as given in Ozaki, arXiv:1607.05544, 2016). A shift uses no measured value. The valence edge of 4H-SiC is its bulk's, at the layer's middle in the clean stack, in each functional's own bands, and a crystal's includes spin–orbit coupling. Its distance from this cell's last filled level is our DFT code's, with r²SCAN's for PBEsol. A measurement from the Fermi level is higher by that level's height over the edge. Against measurements, this study's HSE06 values (r²SCAN's at metals) were off on average by 0.32 eV (28.4%) in 55 shifts of atoms at interfaces or defects (with the right sign in 50 of the 51 of 0.3 eV or more), 0.33 eV (12.1%) in 16 shifts between layers (with the right sign in 16 of the 16 of 0.3 eV or more) and 0.42 eV (42% of a typical shift of 1 eV) in 38 lines counted from another element's or from a metal's Fermi level. Our marks are 25% with nine right signs in ten for each of the first two groups, and 0.5 eV for the third. By those, the first misses. Without GeO₂'s values, whose miss led us to change Ge's PAW file, the first group was 0.29 eV (26.6%) off, and the first misses. 49 more measured values have no calculated one. A measured peak's assignment to a bonding is itself often inferred, and some were measured on another shell, as Ga's and Ge's 3d. Of the shifts in the first two groups, Si's 36 were 0.20 eV (10.8%) off. As a test of the frozen core, HSE06's shifts between gas molecules were set against all-electron ΔSCF in PySCF: Si 2p was, on average over 5 shifts, 0.26 eV (12%) too large. Each value is one atom's, in one small model, and atoms of one bonding differ by a few tenths of an eV in a glass. The core is frozen but for the hole."], "members": [{"member": "a dangling bond on Si, backed by three C, with F (built at H183), 0.1 Å into the 4H-SiC from interface 1: Si171, bonded to the added F, with bonds to three C and one F", "HSE06": 1.03, "r²SCAN": 1.02, "PBEsol": 0.94}, {"member": "a dangling bond on Si, backed by three C, with SH (built at H183), 0.8 Å into the amorphous SiO₂ from interface 1: Si171, bonded to the added S, with bonds to three C and one S", "HSE06": 0.98, "r²SCAN": 0.94, "PBEsol": 0.91}], "agreement": {"margin": 0.1, "all methods": {"on_each_member's_sign": {"agree": 2, "disagree": 0}, "on_each_pair's_order": {"agree": 0, "disagree": 0, "too_close_to_tell": 1}}, "r²SCAN against HSE06": {"on_each_member's_sign": {"agree": 2, "disagree": 0}, "on_each_pair's_order": {"agree": 0, "disagree": 0, "too_close_to_tell": 1}, "mean_difference": -0.025, "mean_absolute_difference_as_percent_of_the_mean_size": 2.5, "mean_absolute_difference_in_changes_between_members_as_percent_of_their_mean_size": null}, "PBEsol against HSE06": {"on_each_member's_sign": {"agree": 2, "disagree": 0}, "on_each_pair's_order": {"agree": 0, "disagree": 0, "too_close_to_tell": 1}, "mean_difference": -0.08, "mean_absolute_difference_as_percent_of_the_mean_size": 8.0, "mean_absolute_difference_in_changes_between_members_as_percent_of_their_mean_size": null}}}, {"quantity": "the change that the defect makes in an atom's C 1s binding energy, in eV, with the defect in charge +1", "methods_and_checks": ["XPS binding energies by ΔSCF in VASP 6.6.1, with plane waves to 420 eV and PAW potentials, in the screened hybrid HSE06, the meta-GGA r²SCAN and the GGA PBEsol, each self-consistent. A binding energy is the total energy with one core electron taken from one atom, less the ground state's, with the atoms held. The valence electrons relax about the hole. The hole is spherical and has no spin, and the other core electrons are frozen, so there are no multiplets, spin–orbit splittings, satellites or widths. The structures were relaxed beforehand in our DFT code's HSE06. The runs have the one k-point (¼, ¼, ¼). The electron leaves the cell, and the hole's periodic images are removed by this study's own solution of Komsa and Pasquarello's model, with the layers' calculated optical permittivities. That leaves a lone hole at its nearest interface, with the thick layer on each side going on for ever, and with any layer of under 8.5 Å between them as it is. No layer has free carriers. The defect has the lowest form that a search found near its site, from starts that were built by rule or proposed by learned potentials. It's named as it was built, and its bonds show what it became. Only a few of the added and near atoms have a hole. Most near ones were picked for a bond to an added atom or for the largest change of their potential in our DFT code, so they aren't typical. Each charge has the spin that a search for lower electronic states found in our DFT code, and keeps it with the hole. Of the charges that stayed at the defect, those given are up to three that HSE06 has lowest as the Fermi level crosses the gap of 4H-SiC, with the one at its top, and the neutral one of a bare O vacancy. None under −4 was tried, and those over +4 only for some impurities and added protons. The defect's own images are removed by that model too, with static permittivities, and its cell is lined up with the clean stack at the far atoms. Each binding energy is calculated as a difference from the same line in a gas, and put on an absolute scale by the measured C 1s at 290.91 eV in CH₄ (as given in Huang, J. Chem. Theory Comput., 20, 7990, 2024). A shift uses no measured value. The valence edge of 4H-SiC is its bulk's, at the layer's middle in the clean stack, in each functional's own bands, and a crystal's includes spin–orbit coupling. Its distance from this cell's last filled level is our DFT code's, with r²SCAN's for PBEsol. A measurement from the Fermi level is higher by that level's height over the edge. Against measurements, this study's HSE06 values (r²SCAN's at metals) were off on average by 0.32 eV (28.4%) in 55 shifts of atoms at interfaces or defects (with the right sign in 50 of the 51 of 0.3 eV or more), 0.33 eV (12.1%) in 16 shifts between layers (with the right sign in 16 of the 16 of 0.3 eV or more) and 0.42 eV (42% of a typical shift of 1 eV) in 38 lines counted from another element's or from a metal's Fermi level. Our marks are 25% with nine right signs in ten for each of the first two groups, and 0.5 eV for the third. By those, the first misses. Without GeO₂'s values, whose miss led us to change Ge's PAW file, the first group was 0.29 eV (26.6%) off, and the first misses. 49 more measured values have no calculated one. A measured peak's assignment to a bonding is itself often inferred, and some were measured on another shell, as Ga's and Ge's 3d. As a test of the frozen core, HSE06's shifts between gas molecules were set against all-electron ΔSCF in PySCF: C 1s was, on average over 6 shifts, 0.09 eV (2%) off, mostly too large. Each value is one atom's, in one small model, and atoms of one bonding differ by a few tenths of an eV in a glass. The core is frozen but for the hole."], "members": [{"member": "a dangling bond on Si, backed by three C, with N in place of the Si (built at H183 and Si171), 1.2 Å into the 4H-SiC from interface 1: C153, bonded to the added N, with bonds to three Si and one N", "HSE06": 2.33}, {"member": "a dangling bond on Si, backed by three C, with N in place of the Si (built at H183 and Si171), 1.2 Å into the 4H-SiC from interface 1: C156, bonded to the added N, with bonds to three Si and one N", "HSE06": 2.26}, {"member": "a dangling bond on Si, backed by three C, with P in place of the Si (built at H183 and Si171), 0.9 Å into the 4H-SiC from interface 1: C153, bonded to the added P, with bonds to three Si and one P", "HSE06": 1.47}, {"member": "a dangling bond on Si, backed by three C, with P in place of the Si (built at H183 and Si171), 0.9 Å into the 4H-SiC from interface 1: C156, bonded to the added P, with bonds to three Si and one P", "HSE06": 1.39}]}]}